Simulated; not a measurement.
{"formula": "Zr2CN", "space_group": "P4/mmm", "property": "electron–phonon coupling and superconductivity", "method": {"name": "Harmonic phonons and their coupling to the electrons by linear response in r²SCAN, without spin–orbit coupling, and then the isotropic Eliashberg equations, with an assumed μ* of 0.13, the conventional value (arXiv:cond-mat/9604124), which we take at the phonons' root mean square energy", "program": "dft", "known_error": "In our tests on 39 superconductors it gave 0.3 to 5.5 times the measured transition temperature, and typically 1.3 times, on 20 its λ was typically 1.5 times the value inferred from experiment, and a few metals that hardly superconduct, or don't, got transitions of up to 12 K."}, "notes": ["The mesh of phonons stands for a supercell 13 Å wide. The electrons' smearing of 0.4 eV, with which the phonons were calculated, can hide a weak charge-density wave. For the sums over the Fermi surface, the phonons and their coupling were interpolated onto a much denser mesh.", "Our own script gets the gap at 0 K, which is Δ and not 2Δ, from the isotropic transition by Mitrović's fit, the coherence length from that gap, and the penetration depth from λ and the plasma energy, as means over directions for a crystal without defects."], "caution": "The crystal's structure or ground state is in some doubt; see the notes after the results.", "structure": {"cell": {"a": 3.289, "c": 4.642}, "sites": [["Zr", "1a", 0, 0, 0], ["Zr", "1d", 0.5, 0.5, 0.5], ["C", "1b", 0, 0, 0.5], ["N", "1c", 0.5, 0.5, 0]], "relaxed_in": "r²SCAN", "starting_structure": "a calculated one from the Open Quantum Materials Database"}, "values": {"electron_phonon_coupling_lambda": 0.49, "lambda_by_the_element_that_moves": {"Zr": 0.26, "C": 0.11, "N": 0.11}, "three_lowest_branches_share_of_lambda_percent": 28, "most_strongly_coupled_share_of_the_zone_that_gives_half_of_lambda_percent": 41, "superconducting_temperature_K": 2.3, "superconducting_temperature_at_other_mu_star_K": {"0.10": 4.2, "0.16": 1.1}, "superconducting_temperature_anisotropic_K": 2.5, "superconducting_temperature_by_mcmillans_formula_K": 2.8, "superconducting_temperature_by_allen_and_dynes_formula_K": 2.8, "superconducting_gap_meV": 0.36, "gap_spread_percent": 59, "london_penetration_depth_nm": 39, "coherence_length_nm": 350, "sommerfeld_coefficient_with_phonon_enhancement_mJ_per_K2_per_mol_of_formula_units": 3.3, "states_of_both_spins_at_fermi_level_per_eV_per_atom": 0.23, "plasma_energy_eV": 6.2, "root_mean_square_fermi_speed_1e6_m_per_s": 0.89, "coupling_weighted_logarithmic_mean_phonon_energy_meV": 37, "coupling_weighted_root_mean_square_phonon_energy_meV": 46, "lambda_times_mean_square_phonon_energy_meV2": 1100, "phonon_energy_below_which_half_of_lambda_lies_meV": 33, "highest_phonon_energy_meV": 82}, "ground_state": {"method": "r²SCAN", "program": "dft", "energy_above_hull_meV_per_atom": 9, "magnetic_order": "none"}, "notes_on_the_results": {"notes": ["The anisotropic transition temperature is from equations that let the gap vary over the Fermi surface, and follow the density of states away from the Fermi level. At a quarter of that temperature, the middle 90% of the states at the Fermi level have gaps of 0.25 to 0.46 meV, a spread of 59% of their mean.", "With an eighth of the points on the mesh for the Fermi surface, λ comes out within 1%, and the transition within 0.1 K. The full mesh's density of states is within 3% of the converged one. The phonons' own mesh wasn't refined.", "The remaining notes are on the crystal's structure and ground state.", "The crystal lies 9 meV per atom above another structure of this formula, one from our own calculations in space group I4_1/amd."]}, "run_times": {"this_property": ["r²SCAN single point (4 atoms, 245 k-points): 3 s on 4 vCPUs (Intel Xeon).", "r²SCAN relaxation (4 atoms, 720 k-points, 4 steps): 8 s on 4 vCPUs (Intel Xeon).", "r²SCAN relaxation (4 atoms, 3,920 k-points, 4 steps): 12 s on 16 vCPUs (Intel Xeon).", "r²SCAN DFPT electron–phonon coupling with its ground state, Boltzmann resistivity and Eliashberg equations (4 atoms, 864 k-points, 32-point q-mesh, 16,384-point fine k- and q-mesh): 7.6 min on 16 vCPUs (Intel Xeon).", "Together these used 2.1 vCPU-hours."]}}